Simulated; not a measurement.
{"formula": "Sr2Ca2Ni3C5", "space_group": "C2/m", "property": "Bader charges", "method": {"name": "r²SCAN, with Bader's analysis of the density", "program": "our DFT code", "known_error": "In our tests on over 100 crystals, our DFT code's and VASP's mean charges of an element differed by 0.01 e in the median, and by about 0.3 e at most, in perchlorates, where our DFT code's match a calculation with all the electrons."}, "notes": ["Sites are numbered by element in the order of the structure's list, and are given only where an element's atoms differ by 0.05 e or more.", "A Bader charge is not an oxidation state: in a salt it's usually smaller, and in an alloy it also counts how the atoms share the space.", "Our own script averages the atoms' charges, and gives any maximum of the density on a bond between two like atoms of a non-metal or metalloid to those atoms.", "Electrons between the atoms, as in an electride, count as an atom's unless the density has a maximum there."], "structure": {"cell": {"a": 11.267, "b": 3.815, "c": 10.061, "beta": 112.29}, "sites": [["Sr", "4i", 0.0934, 0, 0.3921], ["Ca", "4i", 0.2588, 0, 0.845], ["Ni", "2a", 0, 0, 0], ["Ni", "4i", 0.4502, 0, 0.151], ["C", "2b", 0, 0.5, 0], ["C", "4i", 0.3306, 0, 0.3802], ["C", "4i", 0.3906, 0, 0.2935]], "relaxed_in": "r²SCAN", "starting_structure": "a calculated one, made by putting other elements into a structure from the Materials Project or the Crystallography Open Database and relaxing it with the learned potential PET-OMat"}, "values": {"mean_charges_e": {"Sr": 1.43, "Ca": 1.43, "Ni": -0.21, "C": -1.02}, "charges_of_unlike_sites_e": {"Ni1": -0.12, "Ni2": -0.26, "C1": -1.36, "C2": -0.86, "C3": -1.0}, "mean_basin_volumes_Å3": {"Sr": 18.9, "Ca": 14.1, "Ni": 19.1, "C": 15.3}}, "ground_state": {"method": "r²SCAN", "program": "our DFT code", "energy_above_hull_meV_per_atom": 0, "magnetic_order": "none"}, "run_times": {"this_property": ["Our DFT code, r²SCAN single point with Bader charges (12 atoms, 540 k-points): 26 s on 16 vCPUs (AMD EPYC)."]}}